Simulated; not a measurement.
{"formula": "CdInPuBr6", "space_group": "P-31c", "property": "refractive index and optical absorption", "method": {"name": "r²SCAN+rVV10 by independent particles, moved to HSE06's gap, without excitons, local fields, phonons or spin–orbit coupling", "program": "dft", "known_error": "We have no test on magnets, and in our tests on 54 other crystals with direct gaps over 1.2 eV, it missed the refractive index measured below the gap by 3% on average."}, "notes": ["Spin–orbit coupling, which is left out, splits a partly filled f shell, and may change the gap and this spectrum markedly.", "The onsets share the error of HSE06's gap. We have no test on such magnets, and in our tests on four magnetic dioxides of actinides HSE06 missed the measured gap by 0.3 eV on average.", "The remaining notes are on the crystal's structure and ground state.", "A partly filled 5f shell has several states in r²SCAN, and a calculation can end in one that is up to 0.1 eV per atom above the lowest, with another gap and another ranking of the magnetic orders.", "r²SCAN puts the filled 5f levels of plutonium too high and the empty ones too low, so the real gap may be much wider than r²SCAN's, as it was by 1.5 to 2 eV in our tests of three dioxides.", "With spin–orbit coupling a gap in r²SCAN+rVV10 is usually too narrow, so it needn't be nearer the real one than the gap without.", "r²SCAN+rVV10 can choose the wrong magnetic order, or give one to a crystal that really has none."], "caution": "Some of these results are doubtful; see the notes after them.", "structure": {"cell": {"a": 7.287, "c": 13.705}, "sites": [["Cd", "2c", "1/3", "2/3", 0.25], ["In", "2b", 0, 0, 0], ["Pu", "2d", "2/3", "1/3", 0.25], ["Br", "12i", 0.0106, 0.3718, 0.1314]], "relaxed_in": "r²SCAN+rVV10", "starting_structure": "a calculated one from the Alexandria database"}, "values": {"refractive_index_at_long_wavelengths": 1.93, "electronic_permittivity": 3.73, "refractive_index_at_589_nm": 1.99, "refractive_index_at_589_nm_by_polarisation": {"across c": 2.0, "along c": 1.98}, "birefringence_at_long_wavelengths": 0.02, "birefringence_at_589_nm": 0.021, "abbe_number": null, "onset_of_direct_absorption_at_1_per_μm_eV": 2.77, "onset_above_band_gap_eV": 0.17, "onset_of_direct_absorption_at_10_per_μm_eV": 4.59, "direct_absorption_at_589_nm_per_μm": 0, "efficiency_of_an_ideal_solar_cell_0.5_μm_thick_by_direct_absorption_percent": 6.3}, "ground_state": {"method": "r²SCAN+rVV10", "program": "dft", "energy_above_hull_meV_per_atom": 51, "magnetic_order": "ferromagnetic", "kind_of_order_is_decided_in_this_method": false}, "notes_on_the_results": {"notes": ["Every transition is moved up by 1.60 eV, which makes the least direct gap 2.67 eV, as in HSE06. The band gap in HSE06 is 2.60 eV, and without a phonon or the flip of a spin nothing is absorbed between the two.", "The transition across r²SCAN+rVV10's least direct gap, at M, is forbidden or nearly so: its Kane energy 2|p|²/m is under 0.01 eV. The first transition at that point whose mean Kane energy is 1 eV or more lies 2.03 eV higher.", "The polarisations' onsets lie close together: their spread, from where one reaches 1 per μm to where all do, is 0.06 eV.", "Up to 10 eV, the mean ε₂, smoothed by 0.1 eV, has peaks of 0.35 at 3.3 eV, 2.3 at 5.0 eV, 4.1 at 6.4 eV and 5.4 at 7.9 eV.", "The mean index rises by 0.0627 from 656 to 486 nm, for an Abbe number of 15.9, which doesn't count, since the crystal absorbs at or near those wavelengths.", "Sunlight (AM1.5G) offers 5.0 mA/cm² above the band gap of 2.60 eV, of which a film 500 nm thick on a mirror, with no reflection at its front, absorbs 3.0 by direct transitions. With only the radiative loss of a perfect absorber with that gap, a film's efficiency would be 6.3%. That is as uncertain as the absorption near the edge.", "The shift exceeds the gap that it corrects, so the strength of the absorption near the edge is uncertain. Where that absorption is strong, the index is uncertain too, even at long wavelengths. In a magnet one shift for all transitions is crude, and those within an ion's own shell, which colour many such crystals, are missing. Its magnetic order, with its orbitals, has less symmetry than the given structure, and so adds to any difference between polarisations. Domains, or warmth, would average that part out. With Pu, spin–orbit coupling could lower the edge by anything from almost nothing to about 1.2 eV, and no value from this spectrum is corrected for that. If p, d or f levels of Pu form a band edge, spin–orbit coupling mixes them, which can brighten a weak or forbidden transition, though not one that parity forbids. r²SCAN+rVV10 misplaces the f levels of Pu, so the transitions from or to them are unreliable.", "The order of its spins splits polarisations that the given structure makes alike, so the spread of the onsets is unsure, and the birefringence may owe something to that order.", "The remaining notes are on the crystal's structure and ground state.", "The ground state's moments on plutonium are the spins alone, without the orbital moments that spin–orbit coupling brings. The real moments on plutonium, and their order, may be quite different, or they may vanish.", "The magnetic order is undecided, since the lowest states are too close to rank with confidence. The spins lie 7.3 Å or more apart and hardly couple, so they would be paramagnetic at all but the lowest temperatures.", "A distortion to a lower symmetry strains the crystal by up to 0.4% and shifts atoms by up to 0.03 Å, which is averaged out in the structure that is given."]}, "run_times": {"this_property": ["HSE06 single point with band energies (18 atoms, 12 k-points, bands at 4 k-points, spin-polarised): 10 min on 16 vCPUs (Intel Xeon).", "HSE06 single point with band energies (18 atoms, 12 k-points, bands at 4 k-points, spin-polarised): 8.0 min on 32 vCPUs (Intel Xeon).", "PBEsol+U single point, 2 runs (18 atoms, 4 k-points, spin-polarised): 36 to 53 s each on 4 vCPUs (Intel Xeon).", "PBEsol+U search for the lowest filling of the orbitals (18 atoms, 4 k-points, spin-polarised, light settings): 7.5 min on 4 vCPUs (Intel Xeon).", "r²SCAN+rVV10 single point with independent-particle optics, 2 runs (18 atoms, 60 k-points, spin-polarised): 2.5 min (1 k-point for the optics, 55 empty bands) and 25 min (132 empty bands, k·p interpolation between the k-points) on 16 vCPUs (Intel Xeon).", "Together these used 15 vCPU-hours."]}}